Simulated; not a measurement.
{"formula": "Mg5Rh2", "space_group": "P6_3/mmc", "property": "electric field gradients and quadrupole couplings", "method": {"name": "r²SCAN", "program": "dft", "known_error": "In our tests on 74 crystals, 83 quadrupole couplings of various elements lay typically 10% from the measured ones, and within 25% four times in five, though small ones can be far off."}, "notes": ["The gradients are for atoms at rest. Vzz is the tensor's principal value of largest size. A coupling is the size of eQVzz/h, for the isotope's tabulated quadrupole moment Q (Stone, IAEA, INDC(NDS)-0833, 2021). A site's number counts its element's sites in the structure's order."], "caution": "Some of these results are doubtful; see the notes after them.", "structure": {"cell": {"a": 8.567, "c": 7.968}, "sites": [["Mg", "2a", 0, 0, 0], ["Mg", "6h", 0.5405, 0.081, 0.25], ["Mg", "12k", 0.1911, 0.3822, 0.0643], ["Rh", "2c", "1/3", "2/3", 0.25], ["Rh", "6h", 0.8782, 0.7564, 0.25]], "relaxed_in": "r²SCAN", "starting_structure": "a measured one from the Crystallography Open Database"}, "values": {"sites": {"Mg1": {"Vzz_1e21_V_per_m2": -1.1, "asymmetry": 0.0, "Vzz_axis": "along c", "isotope": "25Mg", "quadrupole_coupling_size_MHz": 5.3, "highest_NQR_line_MHz": 1.59}, "Mg2": {"Vzz_1e21_V_per_m2": -3.34, "asymmetry": 0.46, "Vzz_axis": "at right angles to c (towards a neighbouring Rh)", "isotope": "25Mg", "quadrupole_coupling_size_MHz": 16.1, "highest_NQR_line_MHz": 4.65}, "Mg3": {"Vzz_1e21_V_per_m2": -1.37, "asymmetry": 0.63, "Vzz_axis": "at 20° to its shortest bond (to Rh)", "isotope": "25Mg", "quadrupole_coupling_size_MHz": 6.6, "highest_NQR_line_MHz": 1.86}, "Rh1": {"Vzz_1e21_V_per_m2": null}, "Rh2": {"Vzz_1e21_V_per_m2": -7.33, "asymmetry": 0.51}}}, "ground_state": {"method": "r²SCAN", "program": "dft", "energy_above_hull_meV_per_atom": 8, "magnetic_order": "none"}, "notes_on_the_results": {"notes": ["In 10²¹ V/m², Vzz comes out as −0.55 (asymmetry 0.00) at Rh1. That isn't given as a value, since it changes much with the k-points.", "At Mg1, a coarser mesh of k-points changes the gradient by 5%.", "At Rh2, a coarser mesh of k-points may change the gradient by up to a quarter, or by 0.04 × 10²¹ V/m² where it is small."]}, "run_times": {"this_property": ["r²SCAN single point with electric field gradients, 2 runs (28 atoms): 12 s (150 k-points) and 19 s (252 k-points) on 16 vCPUs (AMD EPYC)."]}}